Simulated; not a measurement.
{"step": "MoOCl4* → MoOCl3* + Cl*", "covered_by": "Cl*, 9 in the cell, or 8.0 a nm²", "face": "Mo(110)", "about": "Part of a network of reactions for the thermal atomic layer deposition of Mo on itself. The slab was cut from the crystal at rev-vdW-DF2's lattice (a = 3.149 Å), and is 6.7 Å thick, with its lowest 50% of atoms held. In rev-vdW-DF2's tests of this slab with Cl, CO and an adatom, a finer k-mesh than the energies' moved an energy of adsorption by up to 0.03 eV (1.5%), a wider cell (where the site was the same) by 0.02 eV (0.8%), and more held layers by 0.02 eV (0.9%), where the percentages are of those energies' mean size. ", "method": "Plane-wave PAW DFT in our DFT code. rev-vdW-DF2 made the structures and vibrations, from starts that learned potentials proposed, and r²SCAN+rVV10, optB88-vdW and RPBE are single points on those structures. optB88-vdW is close kin to rev-vdW-DF2, so their agreement shows little. RPBE has no dispersion, so it binds large fragments too weakly, to the slab and to each other. A star marks what is adsorbed. Energies are electronic, with no zero-point energy unless they say so. PET-MAD ran with D3 dispersion. The slab is Mo64, with its lowest 32 atoms held, in a cell of 1.12 nm² by 27.5 Å, with a dipole correction. Its k-mesh is 2×2 shifted for structures and 3×3 for energies, which are extrapolated from a Gaussian smearing of 0.2 eV. Each energy had a search for lower electronic states. rev-vdW-DF2's also tested for a magnet, and the other methods have spin only where it found one. In a bond or a structure the slab's atoms are marked (s) and the layer's (l), and z is from the slab's highest atom under the layer alone. Atoms count as bonded within 1.22 times the sum of their covalent radii plus 0.1 Å, and hollows of different stacking aren't told apart. Wavenumbers are with the slab held still, so by the reduced mass the stretch of a bond to one of its atoms is too low, by up to about half where that atom is much the lighter. The layer is held still too, so the stretch of a heavy atom's bond to one of its light atoms can be several times too low. The layer's copies are spectators, and whatever the equation names is added to them. Every structure has that same count, which stay whole on the slab but are arranged anew, and its energy is taken against the layer alone, as its own search arranged it, which needn't be the lowest way. What is added can squeeze the spectators into the rest of a small cell, which can cost more than on a wide face at this coverage. Only a metal atom that is added, bare or in a complex, may bond to spectators, and not if one of its ligands is their like. Any other bond to one counts as another species, and so as another step. Whether such a layer would form, or last at a process's temperature, isn't tested here. Each reactant and product is at its lowest found, in a cell of its own with the whole layer. But MoOCl4* was sought by landing the free molecule, so a lower form may lie behind a barrier. A path may pass through such a form, and the values still count from the given one.", "the_layer_alone_in_rev-vdW-DF2": {"copies_by_their_bonds": {"Cl to 3 Mo": 8, "Cl to 4 Mo": 1}}, "search": "The learned potential PET-MAD began 18 scans and 40 guesses with the bonds half made, tried tops in 64 further arrangements of the spectators, and refined the lowest. DFT tried 2 of its lowest paths, and a lower one may exist. Moves between sites, of the spectators too, are taken to be faster than the step.", "known_errors": ["Against 15 barriers of small molecules on Ru, Rh, Ir and NiAl, derived from measurements (three are those of functionals that match molecular beams, one of them RPBE), the mean absolute error was 0.41 eV (46% of the mean size) in rev-vdW-DF2, 0.50 (55%) in r²SCAN+rVV10, 0.35 (39%) in optB88-vdW and 0.16 (18%) in RPBE. On average rev-vdW-DF2 put the 7 from the gas 0.56 eV (77%) too low, the 5 splittings on the surface 0.29 eV (31%) too low and the 3 recombinations 0.28 eV (22%) too high. In rev-vdW-DF2, 29 differences between them of over 0.2 eV (0.87 on average) were 58% off, and 86% had the right sign. So rev-vdW-DF2 missed our pass mark (0.2 eV and 25%, with differences under 50% off and 85% right in sign). RPBE met it. Trends between faces are barely tested. No measured case had a halogen, a precursor or a large ligand, or was on Mo or a silicide.", "In all 26 whole reactions that were checked against tabulated enthalpies (of metal halides, carbonyls and RuO₄), all four methods put the way from the gaseous precursor to the film too far uphill, by a mean 1.6 to 1.9 eV a molecule (47% to 57% of the mean size). Their spread doesn't show this error, and how it's shared among the steps is unknown.", "That check is of clean faces. Among spectators only two values were checked, water's binding among O on Ru and CO's barrier to burning among O on Rh (with 0.44 of a layer, against the measured 0.5), and the mean absolute error was 0.18 eV (20% of the mean size) in rev-vdW-DF2, 0.33 (37%) in r²SCAN+rVV10, 0.18 (21%) in optB88-vdW and 0.27 (30%) in RPBE. These are too few for a pass.", "A lower arrangement may exist. A fragment that is no step's reactant has seldom had such a start.", "Of 161 random states and tops on covered faces, a search twice as long from another seed found one lower by over 0.1 eV for 29 (18%), by 1.12 eV at most, and only a higher one for 25. It found one for 1 of the 2 that had none.", "In 14 random cases with no spin in the narrower cells, VASP's r²SCAN+rVV10 gave the saddles' heights over their two ends within 0.008 eV of this program's on average (1.0% of their mean size), and 0.04 eV at worst."], "outcome": "On the lowest proposed path DFT couldn't converge this step's saddle, so the barrier is only an estimate, which may be too high or too low. The top is no stationary point: DFT relaxed it with its reacting coordinates held where PET-MAD's path was highest, and with springs on any other bond within the adsorbate that was about to part. ", "top_above_the_reactants_eV": {"clean": {"rev-vdW-DF2": 0.0, "r²SCAN+rVV10": 0.0, "optB88-vdW": 0.0, "RPBE": 0.0}}, "top_above_the_free_molecule_eV": {"clean": {"rev-vdW-DF2": -6.07, "r²SCAN+rVV10": -6.8, "optB88-vdW": -5.98, "RPBE": -3.89}}, "top_above_the_products_eV": {"clean": {"rev-vdW-DF2": 1.06, "r²SCAN+rVV10": 1.1, "optB88-vdW": 1.06, "RPBE": 0.88}}, "reaction_energy_eV": {"covered": {"rev-vdW-DF2": -0.4, "r²SCAN+rVV10": 0.0, "optB88-vdW": -0.18, "RPBE": 0.72, "range": "1.12 eV, 345% of their mean size (0.40 eV without RPBE)", "signs": "differ, but only by RPBE's"}, "clean": {"rev-vdW-DF2": -1.06, "r²SCAN+rVV10": -1.11, "optB88-vdW": -1.06, "RPBE": -0.89}}, "in_rev-vdW-DF2": {"apart": {"MoOCl4*": "Cl to 1 Mo; O to 3 Mo", "MoOCl3*": "Mo to 3 Mo; Cl to 1 Mo (×2); O to 3 Mo", "Cl*": "Cl to 3 Mo"}, "at_the_top": {"bonds_to_the_slab_Å": {"Cl4–Mo(s)": [2.47, 2.62, 2.62]}, "own_bonds_Å": {"Mo1–Cl2": 2.27, "Mo1–Cl3": 2.27, "Mo1–Cl5": 2.28, "Mo1–O6": 1.68}, "bader_charge_e": -0.73, "bader_charges_e": {"Mo1": 1.99, "Cl2": -0.45, "Cl3": -0.49, "Cl4": -0.56, "Cl5": -0.47, "O6": -0.74}, "work_function_eV": {"the_layer_alone": 4.59, "with_it": 5.29}, "moment_of_the_cell_μB": 1.17, "wavenumbers_cm-1": "47i 2i 17 21 34 39 41 90 124 133 144 170 185 251 360 395 410 970", "to_the_nearest_spectators_Å": ["Cl4–Cl(l) 3.24", "Cl4–Cl(l) 3.24", "O6–Cl(l) 3.31"]}}, "notes": ["MoOCl4* is bound differently on the clean face (Mo to 4 Mo; Cl to 3 Mo (×2); Cl to 2 Mo; O to 3 Mo), so the two faces' values are of unlike states.", "On the clean face, the saddle's mode hardly changes the reacting Mo–Cl distance, so it's mainly another motion, such as a turn, a slide or an approach to the slab.", "The two faces' tops are bound in unlike ways, so their difference includes a change of path.", "Where a top lies below the reactants or the products, the barrier is only the rise to the higher of those.", "In RPBE the reactant lies above the free molecule at this structure, so barriers and rates from that state mean little there."], "doubts": ["The barrier to getting through the layer from the gas has no estimate here, and may be what limits this step.", "Some of these results are doubtful; see the notes after them."], "notes_on_the_results": {"doubts": ["In rev-vdW-DF2 1 of 8 starts of MoOCl4* didn't stay as they were. The lowest of those became MoOCl3* + Cl*, 0.20 eV above the given state, which may be short-lived.", "In rev-vdW-DF2 2 of 4 starts of MoOCl4* on the clean face didn't stay as they were. The lowest of those became MoOCl2* + 2 Cl*, 1.17 eV below the given state, which may be short-lived.", "On PET-MAD 63 of 64 starts of MoOCl4* on the clean face broke up, so it may split as it lands. Its state is only the lowest that stayed whole.", "In rev-vdW-DF2 1 of 5 starts of MoOCl3* on the clean face didn't stay as they were. The lowest of those became MoOCl2* + Cl*, 0.23 eV below the given state, which may be short-lived.", "On PET-MAD 60 of 64 starts of MoOCl3* on the clean face broke up, so it may split as it lands. Its state is only the lowest that stayed whole."]}, "run_times": ["a search for a fragment's layers with the learned potential PET-MAD (80 atoms): 1,005 s on 16 vCPUs (AMD EPYC).", "anneals by molecular dynamics, and relaxations with a learned potential, and not DFT (73 atoms): 76 s on one shared H100.", "relaxations with a learned potential, and not DFT (73 atoms): 2 s on one shared H100.", "rev-vdW-DF2 relaxation of a slab in our DFT code, 5 runs (73 atoms): 45 to 73 s each on 16 vCPUs (AMD EPYC).", "rev-vdW-DF2 single point on a slab in our DFT code, with a search for lower electronic states, 4 runs (73 to 79 atoms): 24 to 490 s each on 16 vCPUs (AMD EPYC).", "a search for a fragment's poses with the learned potential PET-MAD (70 atoms): 375 s on 16 vCPUs (AMD EPYC).", "a search for a step's saddles with the learned potential PET-MAD, 2 runs (70 to 79 atoms): 539 to 1,405 s each on 16 vCPUs (AMD EPYC).", "a search for a fragment's poses among spectators with the learned potential PET-MAD (79 atoms): 235 s on 16 vCPUs (AMD EPYC).", "rev-vdW-DF2 search for a saddle and its ends in our DFT code, with the learned potential PET-MAD choosing the steps (79 atoms): 4,868 s on 16 vCPUs (AMD EPYC).", "r²SCAN+rVV10 single point on a slab in our DFT code, with a search for lower electronic states, 2 runs (73 to 79 atoms): 129 to 1,011 s each on 16 vCPUs (AMD EPYC).", "optB88-vdW single point on a slab in our DFT code, with a search for lower electronic states, 2 runs (73 to 79 atoms): 62 to 477 s each on 16 vCPUs (AMD EPYC).", "RPBE single point on a slab in our DFT code, with a search for lower electronic states, 2 runs (73 to 79 atoms): 37 to 331 s each on 16 vCPUs (AMD EPYC).", "rev-vdW-DF2 force constants of an adsorbate by finite differences in our DFT code (79 atoms): 971 s on 16 vCPUs (AMD EPYC)."]}